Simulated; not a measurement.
{"formula": "Sn4TeSe3", "space_group": "Pm", "property": "Bader charges", "method": {"name": "r²SCAN+rVV10, with Bader's analysis of the density", "program": "our DFT code", "known_error": "In our tests on over 100 crystals, our DFT code's and VASP's mean charges of an element differed by 0.01 e in the median, and by about 0.3 e at most, in perchlorates, where our DFT code's match a calculation with all the electrons."}, "notes": ["Sites are numbered by element in the order of the structure's list, and are given only where an element's atoms differ by 0.05 e or more.", "A Bader charge is not an oxidation state: in a salt it's usually smaller, and in an alloy it also counts how the atoms share the space.", "Our own script averages the atoms' charges, and gives any maximum of the density on a bond between two like atoms of a non-metal or metalloid to those atoms.", "Electrons between the atoms, as in an electride, count as an atom's unless the density has a maximum there.", "The values leave out spin–orbit coupling."], "caution": "The crystal's structure or ground state is in some doubt; see the notes after the results.", "values": {"mean_charges_e": {"Sn": 0.85, "Te": -0.7, "Se": -0.9}, "charges_of_unlike_sites_e": {"Sn1": 0.87, "Sn2": 0.86, "Sn3": 0.81, "Sn4": 0.83}, "mean_basin_volumes_Å3": {"Sn": 24.5, "Te": 36.4, "Se": 30.8}}, "structure": {"cell": {"a": 7.427, "b": 4.283, "c": 7.551, "beta": 109.25}, "sites": [["Sn", "1a", 0, 0, 0], ["Sn", "1a", 0.4896, 0, 0.5107], ["Sn", "1b", 0.0229, 0.5, 0.5196], ["Sn", "1b", 0.5017, 0.5, 0.9975], ["Te", "1a", 0.7572, 0, 0.2783], ["Se", "1a", 0.2581, 0, 0.7799], ["Se", "1b", 0.2596, 0.5, 0.2904], ["Se", "1b", 0.7598, 0.5, 0.7889]], "relaxed_in": "r²SCAN+rVV10", "starting_structure": "a calculated one from the Alexandria database"}, "ground_state": {"method": "r²SCAN+rVV10", "program": "our DFT code", "energy_above_hull_meV_per_atom": 41, "magnetic_order": "none"}, "notes_on_the_results": {"notes": ["The remaining notes are on the crystal's structure and ground state.", "Another structure of this formula, one from the Materials Project in space group Pm too but with its atoms arranged differently, lies 27 meV per atom below the crystal.", "The ground state's bands, in r²SCAN+rVV10, touch or overlap only slightly, and that functional can close a real gap."]}, "run_times": {"this_property": ["Our DFT code, r²SCAN+rVV10 single point with Bader charges (8 atoms, 168 k-points): 46 s on 4 vCPUs (AMD EPYC)."]}}